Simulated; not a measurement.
{"formula": "SrCr2F6", "space_group": "C2/m", "property": "magnetocrystalline anisotropy and orbital moments", "method": {"name": "r²SCAN with spin–orbit coupling, in the projected form, by second variation", "program": "dft", "known_error": "Our tests hardly cover such a crystal, and so don't give its error. r²SCAN has no unique form for spins that can tilt. On 60 random magnets with small cells, in the DFT code but with older PAW data and coarser k-meshes, the spin–orbit part in its multicollinear form, which we trust less, differed from the projected form's by a median of 21%, and had the other sign for 6. In the projected form, second variation came within 10% of self-consistent runs for 56 of the 58 of those that had both."}, "notes": ["In the calculated order, spins are opposed in all of the Cr–Cr pairs at 3.05 Å and in none at 3.33 Å. The real crystal's pattern can be another.", "None of the insulators with first-row d³ or high-spin d⁵ ions that we set against measurement had a measured anisotropy over 0.3 meV per magnetic atom. Where the calculated one was larger, PBE and r²SCAN have differed by as much as a factor of two or three.", "The anisotropy is for 0 K, and includes the dipolar energy. We haven't tested the orbital moments against measurements.", "An element's sites are numbered as they come in the structure.", "The remaining notes are on the crystal's structure and ground state.", "In our tests on five chlorides and bromides, the gap in r²SCAN with a U was up to 1.5 eV too narrow. We have tested no fluoride, whose gap may be several eV too narrow.", "r²SCAN+U can choose the wrong magnetic order, or give one to a crystal that really has none."], "caution": "Some of these results are doubtful; see the notes after them.", "structure": {"cell": {"a": 5.936, "b": 9.096, "c": 5.14, "beta": 94.42}, "sites": [["Sr", "2a", 0, 0, 0], ["Cr", "4h", 0, 0.3325, 0.5], ["F", "4i", 0.3561, 0, 0.2876], ["F", "8j", 0.1556, 0.1824, 0.7218]], "relaxed_in": "r²SCAN+U (U = 1 eV on Cr)", "starting_structure": "a calculated one from the Alexandria database"}, "values": {"anisotropy_constant_MJ_per_m3": 1.02, "anisotropy_energy_meV_per_magnetic_atom": 0.44, "easy_axis": "[1 0 −0.80]", "hard_axis": "b", "direction_is_clear_of_the_known_error": null, "orbital_moments_μB": {"spins along [1 0 −0.80]": {"Cr": -0.033}, "spins along [0.63 0 1]": {"Cr": -0.01}}}, "ground_state": {"method": "r²SCAN+U", "program": "dft", "energy_above_hull_meV_per_atom": 71, "magnetic_order": "antiferromagnetic"}, "notes_on_the_results": {"notes": ["These values may be far off, even in sign, since it is an insulator whose Cr has 4 of one spin's d orbitals, and none of the other's, over 80% full.", "Spin–orbit coupling is added to the collinear state by second variation. In r²SCAN the spin moments within atomic spheres are Cr ±3.08, F2 ±0.04 μB. This calculation leaves out the U, so its moments and gap differ from the ground state's. Without spin–orbit coupling, and on a rough k-mesh, the gap is about 1.9 eV.", "The easiest direction comes out as [1 0 −0.80]. Spins along [0.63 0 1] cost 0.44 meV per magnetic atom more, and along b, the hardest, 0.53. The barrier between the first two is K = 1.02 MJ/m³.", "In meV per magnetic atom, the energy along [0.63 0 1] less that along [1 0 −0.80] is made of +0.43 from spin–orbit coupling in second variation and +0.01 from the dipolar fields between the atoms (without a sample's shape). Half the change in each element's spin–orbit energy is Sr +0.00, Cr +0.44, F −0.01. That splits what two elements cause together equally between them, and would add up to the first part if second order were exact.", "Orbital moments are means over a site's atoms, projected on orthogonalised (Löwdin) atomic orbitals, in second variation, and positive where parallel to the atom's spin.", "The dipolar part is summed over the spin density of the run without spin–orbit coupling. It leaves out each atom's field on itself, taking an atom to be all the points that lie nearest to it. With touching spheres as the atoms, it would be +0.04 meV per magnetic atom, in place of +0.01.", "In its projected form, r²SCAN sees the spin density only along the direction that is being tested, so a tilt of the spins away from that direction has no exchange field.", "The finest k-mesh has 320 points, with a smearing of 0.05 eV. The directions are compared by their free energies at that smearing. The PAW data and the cutoff, of 627 eV, are the defaults of the DFT code.", "The remaining notes are on the crystal's structure and ground state.", "The lowest calculated mixture of competing phases rests on the fitted energy of Cr, with which that metal's compounds are usually off by 0.1 eV for each of its atoms, and seldom by over 0.3. Alloys and other metal-rich compounds of Cr are left out in r²SCAN+U, and one of them might lower the mixture."]}, "run_times": {"this_property": ["r²SCAN single point (18 atoms, 40 k-points, spin-polarised): 15 s on 4 vCPUs (Intel Xeon).", "NumPy and SciPy, dipolar sum over the spin density: 8 s on 4 vCPUs (Intel Xeon).", "r²SCAN single point with force-theorem magnetic anisotropy, continued from the converged state, 2 runs (18 atoms, 40 k-points, spin-polarised): 56 s and 2.9 min (320-point k-mesh for the non-self-consistent bands) on 4 vCPUs (Intel Xeon).", "Together these used 17 vCPU-minutes."]}}